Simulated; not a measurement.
{"property": "capture of carriers at a defect's level", "host": "monoclinic HfO₂", "formula": "HfO2", "space_group": "P2_1/c", "defect": "Al on a site of Hf next to Si on a site of Hf", "symbol": "Al_Hf–Si_Hf", "level": "(-2/-3)", "method": "Every value is calculated by DFT, and not measured, in our plane-wave PAW DFT code. Each is under its method's name: the screened hybrid HSE06; DD-r²SCAN, which is r²SCAN with a share of 1/ε∞ = 0.22 of unscreened exact exchange; the middle-range hybrid HISS; or plain r²SCAN, whose gap is too narrow. The cell has 144 sites, on r²SCAN's lattice, with one mean-value k-point and smooth cutoffs centred on 510 eV (HSE06 and HISS) and 540 eV (DD-r²SCAN and r²SCAN). Each charge's start came from a search of many sites, shapes and spins in r²SCAN and HSE06, on an earlier build. HSE06 relaxed those starts. To find two states that a downhill path joins, one charge's structure is then given the other charge and relaxed. Each method relaxed both states at those spins, and followed each along the line through the minima, with closed shells kept unpolarised. Lower electronic states were searched for at both minima's structures, and not at the other points. The points take a looser SCF tolerance than the default, which moved a test's energy by under 0.2 meV. Where the carrier leaves its orbital on the defect, the difference of the two curves is extended as a straight line. Levels have Kumagai and Oba's correction (Phys. Rev. B 89, 195205), and count from that method's own band edges. The ions beyond the cell are added, as a second vibration that a point charge displaces, to the relaxation energies, Huang–Rhys factors, light, barriers and cross-sections. Cross-sections follow Alkauskas, Yan and Van de Walle (Phys. Rev. B 90, 075202), on each method's anharmonic curves. All take HSE06's electron–phonon coupling with the bands within 26 meV of the edge, uncorrected for the cell's charge, and a point charge's Sommerfeld factor at HSE06's harmonic mean mass. That analysis is by our own code. There is no spin–orbit coupling, dispersion term, vibrational entropy or narrowing of the gap by vibrations.", "lab_check": {"result": "This kind missed most of the marks that were set before it was compared with measurements. Only its levels passed. The figures are HSE06's, mostly for Si, Ge and GaN, and no gate oxide or silicon nitride was checked.", "levels": "Passed in HSE06 and DD-r²SCAN, and missed in the other two. 55 of 57 were found, and missed by 0.13 eV on average (10% of the gap), and by up to 0.67. DD-r²SCAN's missed by 0.13, HISS's by 0.18 and r²SCAN's by 0.28. Differences within a host missed by 0.14 eV, which is 90% of their mean size, though those over 0.2 eV had the right sign in 93% of pairs. The only three in oxides (Ga₂O₃ and ZnO) were all about 0.4 eV too shallow (34 to 71% of their depth). HSE06's gaps of GaN and AlN are 8% too narrow, and the other hybrids' 5 to 16% too wide. Oxides' gaps may be further off.", "relaxation_energies": "Missed. 20 were too large by 0.17 eV on average (53% of the measured mean), as an offset and not a factor, and the other hybrids' were larger still. In GaN about 0.07 eV of that comes from how the measured ones are defined. Changes within a host were good to 28%, and those over 0.1 eV had the right sign in 96% of pairs. Ten phonon energies were 37% too low, largely as they leave out the ions beyond the cell.", "light": "Missed. All 16 energies were too low, by 0.45 eV on average (17%; DD-r²SCAN's missed by 12% and HISS's by 11%) and by up to 1.3 in ZnO, though changes over 0.2 eV within a host all had the right sign. Ten widths in GaN were within 11% on average, but their order was unreliable.", "cross_sections": "Missed badly. 30 of 44 got a value. The 16 that release under three times their relaxation energy were off by a median factor of 10, and by up to 10⁵. The other 14 were off by a median factor of about 6,000, and by up to 10¹⁰ or more, nearly all too low, as were all 7 at attractive centres.", "barriers": "Missed. The cross-sections' own had a value for only 11, which missed by 0.02 eV on average, or as much as their size. Of the 16 classical barriers on the curves, 8 were under 0.1 eV, and the rest were 0.12 to 2.3 eV. So a high barrier or a small cross-section here doesn't show that the real capture is slow."}, "known_error": "A random sample, of 69 levels of 25 defects, was repeated in HSE06 in a cell about twice as large, at one k-point. In gaps over 2 eV the levels moved by 0.3% of the gap on average, the relaxation energies by 1.5% of their mean and the barriers by 5% of theirs. In narrower gaps those were 1.3%, 7% and 27%, the last mostly in a few cases. Cross-sections typically moved under twofold, but at worst by over 10⁵ (in Ge). By the later, fuller set of those repeats, about one in nine distances between the minima, and one in seven Huang–Rhys factors, moved by 10% or more. Searching 26 crossings in all coordinates changed their barriers by about 20% of their mean, and lowered 5 by over 0.1 eV. In a small cell, VASP's HSE06 repeated 172 sums of the two relaxation energies to 0.3% of their mean in the wider gaps, and to 0.5% in the narrower. In one more it ended in another electronic state, and was 55% higher. A barrier that rests on an extended curve is rough. Searching 61 defects again, with three times the random moves, found a lower state at 7 of their 183 stable charges (4%).", "definitions": "Q is the mass-weighted distance along the straight line from the higher charge's minimum (x = 0) to the lower's (x = 1). A charge's relaxation energy is its energy at the other's structure above its own minimum. Its phonon energy is from the cell's curvature along Q about that minimum, and its Huang–Rhys factor counts the phonons in its relaxation. A barrier on the curves is the least classical energy at which the two states meet, with the carrier at its band's edge. Tunnelling or a crossing off the line can make a real activation energy far lower, and a repulsive centre's field adds to it. Marcus's is (released − λ)²/4λ, for the mean relaxation energy λ, where the two are within twofold. A capture is inverted if it releases more than the final charge's relaxation energy. Light's energies are vertical ones, between the level and that band's edge. They're given where they lie in the gap and both charges keep the carrier on the defect, and don't show that it glows. A width is at half height, for a Gaussian. It takes one vibration along the line for all those in the cell, and so is narrower than they would give wherever soft and stiff ones both take part. A cross-section is for direct capture by many phonons alone, into one final structure, and is the coefficient over √(3kT/m), with the density-of-states mass. It leaves out capture through excited or hydrogen-like states, other vibrations, Auger capture and light, so a real one can be far larger. The carrier is taken to be in its band, though many oxides trap holes by themselves. A host's atom between the sites, with an empty site beside it, has sometimes just swung aside by about 1 Å, with its bonds whole. A small v is a vacancy.", "notes_with_values_in_HSE06_unless_they_name_another_method": ["In this host HSE06 traps a hole with no defect, about 0.11 eV from its band's edge. So a defect binds one only by as much as its level is deeper than that.", "Some of these results are doubtful; see the notes after them."], "band_gap_eV": {"HSE06": 5.72, "DD-r²SCAN": 6.58, "HISS": 6.58, "r²SCAN": 4.59}, "level_above_valence_band_eV": {"HSE06": 5.24, "DD-r²SCAN": 5.9, "HISS": 6.06, "r²SCAN": 4.55}, "distance_between_the_minima_u½Å": {"HSE06": 1.96, "DD-r²SCAN": 1.98, "HISS": 1.99, "r²SCAN": 1.86}, "longest_move_of_an_atom_Å": {"HSE06": 0.16, "DD-r²SCAN": 0.16, "HISS": 0.15, "r²SCAN": 0.15}, "part_of_each_relaxation_energy_from_ions_beyond_the_cell_eV": 0.28, "states": [{"charge": -2, "net_spin_μB": 1, "structure_in_HSE06": "One Al lies on a 7-fold site of Hf, with 6 O at 1.89 to 2.24 Å and 1 Si at 2.71 Å. One Si lies 0.64 Å from a 7-fold site of Hf, with 3 O at 1.65 to 1.68 Å and 1 Al at 2.71 Å. Those two atoms are 2.71 Å apart.", "relaxation_energy_eV": {"HSE06": 1.24, "DD-r²SCAN": 1.3, "HISS": 1.38, "r²SCAN": 1.11}, "phonon_energy_meV": {"HSE06": 47, "DD-r²SCAN": 47, "HISS": 49, "r²SCAN": 45}, "Huang_Rhys_factor": {"HSE06": 24.0, "DD-r²SCAN": 25.0, "HISS": 26.0, "r²SCAN": 22.0}}, {"charge": -3, "net_spin_μB": 0, "structure_in_HSE06": "One Al lies on a 7-fold site of Hf, with 6 O at 1.89 to 2.22 Å and 1 Si at 2.76 Å. One Si lies 0.51 Å from a 7-fold site of Hf, with 3 O at 1.75 to 1.80 Å and 1 Al at 2.76 Å. Those two atoms are 2.76 Å apart.", "relaxation_energy_eV": {"HSE06": 1.03, "DD-r²SCAN": 1.09, "HISS": 1.18, "r²SCAN": 0.81}, "phonon_energy_meV": {"HSE06": 43, "DD-r²SCAN": 44, "HISS": 45, "r²SCAN": 39}, "Huang_Rhys_factor": {"HSE06": 21.0, "DD-r²SCAN": 22.0, "HISS": 23.0, "r²SCAN": 17.0}}], "electron_capture": {"reaction": "Al_Hf–Si_Hf(-2) + e⁻ → Al_Hf–Si_Hf(-3)", "centre": "repulsive", "energy_released_eV": {"HSE06": 0.48, "DD-r²SCAN": 0.68, "HISS": 0.52, "r²SCAN": 0.03}, "barrier_on_the_curves_eV": {"HSE06": 0.09, "DD-r²SCAN": 0.05}, "Marcus's_barrier_eV": {"HSE06": 0.1, "DD-r²SCAN": 0.06, "HISS": 0.11, "r²SCAN": 0.23}, "absorbed_light_that_frees_the_carrier_eV": {"HSE06": 1.72, "DD-r²SCAN": 1.98, "HISS": 1.89, "r²SCAN": 1.14}, "direct_multiphonon_cross_section_at_300_K_cm²": {"HSE06": 3.5e-19, "DD-r²SCAN": 1.7e-18, "HISS": 1.5e-19, "r²SCAN": 1.2e-21}, "its_range_among_the_hybrids_in_decades": 1.1, "in_HSE06": {"coupling_eV_per_u½Å": 0.072, "coupling_taken_at": "Al_Hf–Si_Hf(-3)", "Sommerfeld_factor_at_300_K": 0.00016, "coefficient_at_300_K_cm³_per_s": 3.2e-12, "cross_section_cm²": {"150 K": 1.2e-20, "450 K": 2e-18}, "its_activation_energy_near_300_K_eV": 0.12}}, "hole_capture": {"reaction": "Al_Hf–Si_Hf(-3) + h⁺ → Al_Hf–Si_Hf(-2)", "centre": "attractive", "energy_released_eV": {"HSE06": 5.24, "DD-r²SCAN": 5.9, "HISS": 6.06, "r²SCAN": 4.55}, "barrier_rests_on_an_extended_curve_in": "r²SCAN", "barrier_on_the_curves_eV": {"HSE06": "over 2.5", "DD-r²SCAN": "over 2.5", "HISS": "over 2.5", "r²SCAN": "over 2.5"}, "Marcus's_barrier_eV": {"HSE06": "over 2.5", "DD-r²SCAN": "over 2.5", "HISS": "over 2.5", "r²SCAN": "over 2.5"}, "emitted_light_eV": {"HSE06": 4.0, "DD-r²SCAN": 4.6, "HISS": 4.68, "r²SCAN": 3.45}, "its_width_at_0_K_eV": {"HSE06": 0.61, "DD-r²SCAN": 0.63, "HISS": 0.65, "r²SCAN": 0.59}, "doubts_on_the_cross_section": "In HSE06 the capture releases over three times its relaxation energy, where one vibration gives far too little, and other routes usually take over. An attractive centre often captures much faster through its hydrogen-like states.", "direct_multiphonon_cross_section_at_300_K_cm²": {"HSE06": "under 1e-24", "DD-r²SCAN": "under 1e-24", "HISS": "under 1e-24", "r²SCAN": "under 1e-24"}, "in_HSE06": {"coupling_eV_per_u½Å": 0.0086, "coupling_taken_at": "Al_Hf–Si_Hf(-2)", "Sommerfeld_factor_at_300_K": 45.0}}, "agreement_between_methods": {"the_level_lies": {"in the gap's upper half": "HSE06, DD-r²SCAN, HISS and r²SCAN"}, "the_lower_barrier_on_the_curves_is": {"the electron's": "HSE06, DD-r²SCAN, HISS and r²SCAN"}, "the_electron's_capture_is": {"not inverted": "HSE06, DD-r²SCAN, HISS and r²SCAN"}, "the_hole's_capture_is": {"inverted": "HSE06, DD-r²SCAN, HISS and r²SCAN"}, "range_of_λ_among_the_hybrids_as_percent_of_its_mean": 12}, "atoms_in_HSE06": {"orbital_that_takes_the_carrier": "By Löwdin's projections at x = 0.5 and one k-point, which can make like atoms differ, it has 62% on Si1 (mostly s), and 3% on the half of the atoms that is furthest from the defect.", "bonds_and_near_distances_that_change_most_Å_from_-2_to_-3": ["O3–Si1 1.683 → 1.799", "O2–Si1 1.668 → 1.770", "O1–Al1 2.008 → 1.913", "O1–Si1 1.654 → 1.747", "O6–Al1 1.995 → 2.084", "Hf1–O2 2.114 → 2.043"], "columns": "atom | place at x = 0, in Å from the defect's middle | move to x = 1, in Å | moments at x = 0 and 1, in μB | Bader charges likewise", "nearest_atoms": ["Al1 | 0.92 0.30 0.95 | -0.04 -0.06 -0.05 | 0.01 0.00 | 2.59 2.58", "Si1 | -0.92 -0.30 -0.95 | -0.10 0.04 -0.08 | 0.56 0.00 | 2.51 1.83", "O1 | 0.28 0.84 -0.87 | 0.10 -0.06 0.01 | 0.06 0.00 | -1.60 -1.59", "O2 | -0.32 -1.56 -1.86 | 0.05 -0.04 -0.03 | 0.06 0.00 | -1.55 -1.51", "O3 | -0.65 -0.80 0.63 | 0.00 -0.04 -0.01 | 0.04 0.00 | -1.61 -1.59", "O4 | -0.10 1.70 1.71 | 0.00 -0.01 -0.01 | 0.00 0.00 | -1.49 -1.49", "O5 | 1.61 -0.93 2.31 | 0.00 0.00 0.00 | 0.00 0.00 | -1.50 -1.50", "O6 | 2.42 1.35 0.16 | 0.06 0.00 0.01 | 0.00 0.00 | -1.49 -1.48", "O7 | 2.05 -1.25 -0.21 | 0.02 -0.02 0.01 | 0.00 0.00 | -1.43 -1.43", "O8 | 2.24 1.53 2.83 | 0.01 0.01 0.01 | 0.00 0.00 | -1.39 -1.38", "O9 | -3.17 -1.33 -0.05 | -0.13 -0.06 0.08 | 0.04 0.00 | -1.39 -1.38", "O10 | -2.67 1.53 0.10 | -0.08 0.06 0.04 | 0.03 0.00 | -1.37 -1.36", "O11 | -2.22 1.48 -2.71 | -0.07 0.07 -0.07 | 0.04 0.00 | -1.36 -1.35", "Hf1 | 1.43 -2.72 -1.59 | -0.01 0.00 -0.01 | 0.01 0.00 | 2.75 2.74"]}, "curves_in_HSE06": {"columns": "x | Q in u½Å | the cell's energy in eV above its own minimum, of Al_Hf–Si_Hf(-2) | of Al_Hf–Si_Hf(-3). Brackets mark a point that the curve leaves out, as one charge's electrons are changing their state there or before it, and a dash one that wasn't obtained.", "points": ["-1.67 | -3.28 | 2.482 | –", "-1.19 | -2.33 | 1.376 | (2.613)", "-0.77 | -1.51 | 0.596 | (1.917)", "-0.38 | -0.74 | 0.142 | 1.286", "0.00 | 0.00 | 0.000 | 0.742", "0.25 | 0.49 | 0.062 | 0.437", "0.50 | 0.98 | 0.246 | 0.201", "0.75 | 1.47 | 0.547 | 0.051", "1.00 | 1.96 | 0.960 | 0.000", "1.41 | 2.77 | 1.873 | 0.145", "1.84 | 3.61 | 3.084 | 0.598", "2.29 | 4.49 | 4.609 | 1.392", "2.78 | 5.44 | 6.484 | 2.587"]}, "host_crystal": {"primitive_cell_Å": ["5.1136 0.0000 -0.0068", "0.0000 5.1816 0.0000", "-0.8647 0.0000 5.2237"], "supercell_matrix": [[-1, 2, -1], [1, 2, 1], [2, -1, -1]], "nearest_image_Å": 12.4, "means_over_directions_in_r²SCAN": {"optical_permittivity": 4.55, "static_permittivity": 17.6, "mean_longitudinal_optical_phonon_meV": 83}, "masses_of_one_band_and_valley_in_HSE06": {"electron": {"density_of_states": 1.6, "harmonic_mean": 1.3}, "hole": {"density_of_states": 3.1, "harmonic_mean": 2.7}}}, "notes_on_the_results": {"notes_with_values_in_HSE06_unless_they_name_another_method": ["Al_Hf–Si_Hf(-2) is never the lowest charge (a negative U), by at least 0.19 eV: -1 and -3 are equal at 5.27 eV from the valence band's edge.", "This Al_Hf–Si_Hf(-3) lies 0.16 eV above the lowest that was found at that charge, and so is metastable. The level between the two charges' lowest states is at 5.08 eV from the valence band's edge."]}, "run_times": ["HSE06 relaxation and search for lower electronic states in our DFT code, 4 runs (144 atoms): 28 to 40 s each on one H100.", "HSE06 in our DFT code: both charges' relaxations, the points of both curves, and the searches for lower electronic states (144 atoms): 226 s on one H100.", "HSE06 relaxation of the perfect supercell, and band edges in the primitive cell, in our DFT code (144 atoms): 19 s on one H200.", "HSE06 electron–phonon couplings with the band edges in our DFT code (144 atoms): 163 s on one H100.", "DD-r²SCAN in our DFT code: both charges' relaxations, the points of both curves, and the searches for lower electronic states (144 atoms): 315 s on one H100.", "DD-r²SCAN relaxation of the perfect supercell, and band edges in the primitive cell, in our DFT code (144 atoms): 17 s on one H200.", "HISS in our DFT code: both charges' relaxations, the points of both curves, and the searches for lower electronic states (144 atoms): 329 s on one H100.", "HISS relaxation of the perfect supercell, and band edges in the primitive cell, in our DFT code (144 atoms): 49 s on one H200.", "r²SCAN in our DFT code: both charges' relaxations, the points of both curves, and the searches for lower electronic states (144 atoms): 2,044 s on 32 vCPUs (AMD EPYC 9755).", "r²SCAN relaxation of the perfect supercell, and band edges in the primitive cell, in our DFT code (144 atoms): 20 s on 32 vCPUs (AMD EPYC)."]}